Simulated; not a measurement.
{"material": "MgIr₂ on GaSb(001)", "family": "metallic compounds on III–V and II–VI semiconductors", "design": {"semiconductor": "GaSb", "face": "(001)", "contact": "MgIr2"}, "name": "MgIr₂ on GaSb(001)", "semiconductor": "GaSb", "semiconductor_face": "(001)", "contact": "MgIr2", "contact_structure": "relaxed from COD 7222586", "contact_space_group": "P6_3/mmc", "spin": "none, so any magnetic order is left out", "terminating_element": null, "segregated_element": null, "method": "Periodic cells of alternating semiconductor and contact, each with two interfaces and its own orientation of the contact, which takes the strain. The learned potential PET-MAD chose each cell's endings and arrangement. Our DFT code then relaxed all but the semiconductor's middle in r²SCAN (PAW, 480 eV). A barrier joins r²SCAN's Fermi level to the bulk's HSE06 band edges through the electrostatic potential in that middle, with spin–orbit coupling in the valence edge. It and the interface energy are means of the cell's two interfaces. The interface energy is against the bulk semiconductor and the strained contact, whose strain energy is the learned potential's, at the chemical potentials given, which are in the middle of any range that is left free, and against the pure element for any added atoms. That with no reservoir has each cell at the potentials that favour it least, of those that the two crystals allow. A relaxation has settled once its forces are under 0.12 eV/Å and the next step promises under 0.03 eV, or once they are under 0.35 eV/Å and two steps have gained under 0.03 eV.", "check_against_measurements": {"summary": "This method failed its comparison with measurements on such contacts. Against 47 published barriers of cleanly laid contacts on III–V crystals, nearly all pure metals and two on an antimony-covered face, it was 0.30 eV off (root mean square), and 0.19 eV too low on average. The difference between two contacts on one crystal was 0.22 eV off, which is worse than the 0.17 eV of predicting none, though the difference between two semiconductors under one metal did beat that. These compounds, the ordered alloys and interface energies are unchecked. So these values are this method's, and aren't known to be a real contact's.", "properties": {}}, "notes": ["with one cell, the barrier is that of the arrangement found, and another search could give a different one", "every interface is clean and at 0 K; the search lets the outer 3 to 4 Å of each crystal mix, which for a reactive metal can take up most or all of the contact, as that may be only 11 Å thick", "the search is short and can miss the lowest arrangement, and the barriers have no image lowering or band bending", "the k-mesh is shifted to leave out the zone's centre, so states at a band's very edge aren't sampled; a negative barrier means that the Fermi level lies in the band, and its size is rough", "VASP supplied the band edges' small steps from the k-mesh to the true extrema, and the spin–orbit shift"], "electron_barrier_eV": 0.41, "hole_barrier_eV": 0.13, "hse06_band_gap_eV": 0.54, "interface_energy_J_per_m2": 0.52, "interface_energy_with_no_reservoir_J_per_m2": 0.79, "values_are": "means over the cells", "cells_without_a_result": 0, "barrier_standard_error_eV": 0.14, "barrier_standard_error_is": "from the 0.14 eV by which such a contact's cells usually scatter", "chemical_potentials_against_the_elements_eV": {"Ga": -0.23, "Sb": -0.23, "Mg": -0.48, "Ir": -0.24}, "cells": [{"contact_face": "(0001)", "contact_strains_percent": [0.8, -3.0], "area_angstrom2": 112.8, "formula": "Ga48Ir86Mg51Sb48", "electron_barrier_eV": 0.41, "hole_barrier_eV": 0.13, "interface_energy_J_per_m2": 0.52, "rough_electron_barriers_at_the_semiconductors_upper_and_lower_faces_from_the_field_in_its_middle_eV": [0.53, 0.29], "k_mesh": [4, 2, 1], "largest_force_eV_per_angstrom": 0.108, "relaxation_settled": true, "thickest_mixed_layer_angstrom": 0.2, "contact_atoms": 137, "contact_atoms_over_3.6_angstrom_from_the_semiconductors": 108, "structure_from_the_learned_potential": {"lattice_angstrom": [[-8.672, 0.0, 0.0], [-4.336, -13.008, 0.0], [0.729, -5.725, 44.429]], "species": ["Ir", "Ir", "Ir", "Ir", "Ir", "Ir", "Ir", "Ir", "Ir", "Ir", "Ir", "Ir", "Ir", "Ir", "Ir", "Mg", "Mg", "Mg", "Mg", "Mg", "Ir", "Ir", "Ir", "Ir", "Mg", "Ir", "Mg", "Mg", "Mg", "Mg", "Sb", "Sb", "Sb", "Mg", "Sb", "Sb", "Sb", "Ga", "Ga", "Ga", "Ga", "Ga", "Ga", "Sb", "Sb", "Sb", "Sb", "Sb", "Sb", "Ga", "Ga", "Ga", "Ga", "Ga", "Ga", "Sb", "Sb", "Sb", "Sb", "Sb", "Sb", "Ga", "Ga", "Ga", "Ga", "Ga", "Ga", "Sb", "Sb", "Sb", "Sb", "Sb", "Sb", "Ga", "Ga", "Ga", "Ga", "Ga", "Ga", "Sb", "Sb", "Sb", "Sb", "Sb", "Sb", "Ga", "Ga", "Ga", "Ga", "Ga", "Ga", "Sb", "Sb", "Sb", "Sb", "Sb", "Sb", "Ga", "Ga", "Ga", "Ga", "Ga", "Ga", "Sb", "Sb", "Sb", "Sb", "Sb", "Sb", "Ga", "Ga", "Ga", "Ga", "Ga", "Ga", "Sb", "Sb", "Sb", "Sb", "Sb", "Sb", "Ga", "Ga", "Ga", "Ga", "Ga", "Ir", "Ga", "Mg", "Mg", "Mg", "Mg", "Mg", "Ir", "Ir", "Ir", "Ir", "Ir", "Mg", "Mg", "Mg", "Mg", "Mg", "Ir", "Ir", "Ir", "Ir", "Ir", "Ir", "Ir", "Ir", "Ir", "Ir", "Ir", "Ir", "Ir", "Ir", "Ir", "Mg", "Mg", "Mg", "Mg", "Mg", "Ir", "Ir", "Ir", "Ir", "Ir", "Mg", "Mg", "Mg", "Mg", "Mg", "Ir", "Ir", "Ir", "Ir", "Ir", "Ir", "Ir", "Ir", "Ir", "Ir", "Ir", "Ir", "Ir", "Ir", "Ir", "Mg", "Mg", "Mg", "Mg", "Mg", "Ir", "Ir", "Ir", "Ir", "Ir", "Mg", "Mg", "Mg", "Mg", "Mg", "Ir", "Ir", "Ir", "Ir", "Ir", "Ir", "Ir", "Ir", "Ir", "Ir", "Ir", "Ir", "Ir", "Ir", "Ir", "Mg", "Mg", "Mg", "Mg", "Mg", "Ir", "Ir", "Ir", "Ir", "Ir", "Mg", "Mg", "Mg", "Mg", "Mg"], "cartesian_positions_angstrom": [[-7.551, -6.9, -17.614], [-7.536, -11.93, -17.447], [-7.545, -1.576, -17.584], [-5.41, -0.372, -17.455], [-3.216, -4.235, -17.518], [-5.404, -8.09, -17.435], [-3.204, -9.563, -17.467], [-1.108, -2.954, -17.553], [-5.466, -5.537, -17.443], [-9.776, -5.518, -17.515], [-9.82, -8.191, -17.409], [-1.134, -0.279, -17.411], [-5.447, -2.92, -17.349], [-9.794, -10.809, -16.902], [-5.458, -10.669, -16.905], [-3.256, -6.745, -16.105], [-7.643, -4.199, -16.11], [-3.242, -1.744, -16.071], [-7.653, -9.333, -15.933], [-11.979, -12.138, -15.872], [-8.977, -6.725, -15.361], [-8.999, -1.789, -15.368], [-8.879, -12.562, -15.113], [-4.557, -4.278, -15.19], [-6.308, -6.632, -15.133], [-4.689, -8.862, -15.014], [-6.325, -1.676, -15.009], [-1.793, -4.252, -14.995], [-10.552, -9.06, -14.779], [-6.176, -12.478, -14.765], [-4.222, -6.368, -13.304], [-4.238, -2.261, -13.285], [-4.28, -10.808, -13.206], [-6.582, -8.76, -13.131], [-8.642, -10.895, -13.129], [-8.7, -2.596, -12.986], [-8.696, -5.886, -12.977], [-6.402, -2.228, -11.6], [-6.396, -6.325, -11.574], [-10.83, -10.826, -11.565], [-6.433, -11.014, -11.504], [-2.205, -2.253, -11.489], [-10.858, -6.416, -11.493], [-6.507, -0.026, -10.068], [-6.499, -8.655, -10.066], [-10.835, -8.646, -10.044], [-2.162, -0.091, -9.946], [-6.445, -4.29, -9.911], [-2.258, -4.337, -9.874], [-8.676, -8.644, -8.485], [-4.324, -8.672, -8.489], [-8.63, -0.028, -8.45], [-4.377, 0.013, -8.465], [-8.681, -4.335, -8.447], [-4.36, -4.329, -8.309], [-8.666, -6.501, -6.914], [-8.665, -2.177, -6.9], [-4.342, -6.539, -6.887], [-4.342, -2.125, -6.876], [-8.672, -10.821, -6.934], [-4.334, -10.845, -6.935], [-6.504, -10.84, -5.366], [-6.504, -6.504, -5.366], [-10.84, -10.84, -5.366], [-2.168, -6.504, -5.366], [-2.168, -2.168, -5.366], [-6.504, -2.168, -5.366], [-6.504, -8.672, -3.833], [-6.504, -4.336, -3.833], [-10.84, -8.672, -3.833], [-2.168, -4.336, -3.833], [-2.168, 0.0, -3.833], [-6.504, 0.0, -3.833], [0.0, 0.0, -2.3], [-4.336, -8.672, -2.3], [-4.336, 0.0, -2.3], [-8.672, -8.672, -2.3], [-8.672, -4.336, -2.3], [-4.336, -4.336, -2.3], [-4.336, -10.84, -0.766], [-4.336, -6.504, -0.766], [-8.672, -10.84, -0.766], [-8.672, -6.504, -0.766], [-8.672, -2.168, -0.766], [-4.336, -2.168, -0.766], [-6.504, -2.168, 0.766], [-10.84, -10.84, 0.766], [-2.168, -2.168, 0.766], [-6.504, -10.84, 0.766], [-6.504, -6.504, 0.766], [-2.168, -6.504, 0.766], [-6.504, 0.0, 2.3], [-10.84, -8.672, 2.3], [-2.168, 0.0, 2.3], [-6.504, -8.672, 2.3], [-6.504, -4.336, 2.3], [-2.168, -4.336, 2.3], [-4.336, -4.336, 3.833], [-4.336, 0.0, 3.833], [-8.672, -4.336, 3.833], [0.0, 0.0, 3.833], [-4.336, -8.672, 3.833], [-8.672, -8.672, 3.833], [-4.336, -2.168, 5.366], [-8.672, -10.84, 5.366], [-8.672, -2.168, 5.366], [-4.336, -10.84, 5.366], [-4.336, -6.504, 5.366], [-8.672, -6.504, 5.366], [-2.158, -6.446, 6.925], [-2.18, -2.147, 6.849], [-6.52, -6.453, 6.958], [-6.495, -2.134, 6.907], [-10.852, -10.848, 6.912], [-6.487, -10.869, 6.896], [-2.083, -0.058, 8.439], [-6.489, -8.729, 8.448], [-10.87, -8.665, 8.446], [-2.078, -4.228, 8.475], [-6.524, 0.003, 8.508], [-6.678, -4.235, 8.55], [-8.686, -1.046, 9.932], [-4.322, -4.435, 9.982], [-8.601, -12.926, 9.988], [-8.696, -8.659, 10.005], [-4.355, -9.164, 10.062], [-8.735, -3.668, 10.178], [-8.892, -5.975, 10.524], [-2.609, -2.219, 11.793], [-11.26, -12.492, 11.826], [-6.75, -4.562, 11.849], [-6.913, -10.081, 11.881], [-2.684, -7.382, 11.909], [-8.435, -2.059, 12.199], [-8.535, -7.595, 12.207], [-4.112, -9.936, 12.276], [-4.064, -4.774, 12.302], [-8.384, -12.585, 12.3], [-5.527, -7.361, 12.902], [-5.492, -12.586, 12.914], [-9.842, -10.001, 12.908], [-5.449, -2.072, 12.943], [-9.827, -4.696, 12.914], [-7.667, -6.034, 14.256], [-7.63, -3.456, 14.328], [-1.201, -2.156, 14.382], [-11.987, -11.283, 14.411], [-3.329, -8.625, 14.428], [-3.313, -3.431, 14.431], [-7.65, -8.699, 14.411], [-3.315, -6.086, 14.461], [-3.31, -0.896, 14.445], [-7.651, -0.804, 14.432], [-7.641, -11.244, 14.452], [-9.878, -12.559, 14.452], [-5.556, -4.764, 14.493], [-5.549, -9.967, 14.486], [-9.89, -7.36, 14.467], [-5.483, -2.162, 15.97], [-5.476, -12.568, 15.963], [-9.82, -9.959, 15.952], [-5.493, -7.35, 15.951], [-9.801, -4.747, 15.938], [-4.046, -4.742, 16.544], [-8.379, -2.163, 16.494], [-8.375, -12.58, 16.527], [-4.032, -9.965, 16.528], [-8.354, -7.321, 16.48], [-2.584, -2.162, 17.068], [-11.258, -12.556, 17.068], [-6.922, -9.953, 17.072], [-2.593, -7.347, 17.073], [-6.93, -4.746, 17.05], [-6.854, -2.153, 18.582], [-6.847, -12.558, 18.599], [-11.182, -9.95, 18.621], [-6.846, -7.346, 18.591], [-2.513, -4.75, 18.629], [-4.76, -0.886, 18.623], [-4.754, -11.293, 18.617], [-9.089, -8.677, 18.547], [-4.751, -6.088, 18.63], [-9.092, -3.477, 18.631], [-4.754, -3.416, 18.661], [-0.414, -0.814, 18.594], [-9.088, -11.211, 18.603], [-4.755, -8.618, 18.614], [-9.085, -6.005, 18.586], [-2.579, -2.148, 20.14], [-11.265, -12.563, 20.138], [-6.924, -9.95, 20.131], [-2.585, -7.344, 20.137], [-6.918, -4.747, 20.134], [-4.019, -4.762, 20.735], [-8.355, -2.146, 20.712], [-8.366, -12.558, 20.687], [-4.029, -9.957, 20.704], [-8.369, -7.353, 20.669], [-5.487, -2.151, 21.282], [-5.464, -12.563, 21.268], [-9.813, -9.949, 21.248], [-5.464, -7.343, 21.27], [-9.817, -4.749, 21.277], [-3.301, -0.886, 22.763], [-11.978, -11.285, 22.809], [-7.651, -8.683, 22.782], [-3.302, -6.053, 22.921], [-7.646, -3.496, 22.795], [-3.313, -3.395, 22.804], [-7.647, -0.841, 22.917], [-7.658, -11.218, 22.802], [-3.311, -8.604, 22.792], [-7.636, -6.01, 22.742], [-1.202, -2.157, 22.787], [-9.898, -12.571, 22.73], [-5.555, -9.955, 22.781], [-9.891, -7.338, 22.737], [-5.538, -4.744, 22.819], [-5.469, -2.177, 24.38], [-5.464, -12.569, 24.306], [-9.807, -9.955, 24.296], [-5.462, -7.344, 24.319], [-9.793, -4.729, 24.377], [-4.004, -4.668, 24.962], [-8.359, -2.233, 24.957], [-8.397, -12.616, 24.842], [-4.026, -9.93, 24.881], [-8.372, -7.295, 24.837], [-2.556, -2.167, 25.471], [-11.242, -12.568, 25.406], [-6.892, -9.951, 25.38], [-2.567, -7.335, 25.42], [-6.894, -4.744, 25.483]]}, "structure_relaxed_in_r2scan": {"lattice_angstrom": [[-8.672, 0.0, 0.0], [-4.336, -13.008, 0.0], [0.5, -5.584, 44.548]], "species": ["Ir", "Ir", "Ir", "Ir", "Ir", "Ir", "Ir", "Ir", "Ir", "Ir", "Ir", "Ir", "Ir", "Ir", "Ir", "Mg", "Mg", "Mg", "Mg", "Mg", "Ir", "Ir", "Ir", "Ir", "Mg", "Ir", "Mg", "Mg", "Mg", "Mg", "Sb", "Sb", "Sb", "Mg", "Sb", "Sb", "Sb", "Ga", "Ga", "Ga", "Ga", "Ga", "Ga", "Sb", "Sb", "Sb", "Sb", "Sb", "Sb", "Ga", "Ga", "Ga", "Ga", "Ga", "Ga", "Sb", "Sb", "Sb", "Sb", "Sb", "Sb", "Ga", "Ga", "Ga", "Ga", "Ga", "Ga", "Sb", "Sb", "Sb", "Sb", "Sb", "Sb", "Ga", "Ga", "Ga", "Ga", "Ga", "Ga", "Sb", "Sb", "Sb", "Sb", "Sb", "Sb", "Ga", "Ga", "Ga", "Ga", "Ga", "Ga", "Sb", "Sb", "Sb", "Sb", "Sb", "Sb", "Ga", "Ga", "Ga", "Ga", "Ga", "Ga", "Sb", "Sb", "Sb", "Sb", "Sb", "Sb", "Ga", "Ga", "Ga", "Ga", "Ga", "Ga", "Sb", "Sb", "Sb", "Sb", "Sb", "Sb", "Ga", "Ga", "Ga", "Ga", "Ga", "Ir", "Ga", "Mg", "Mg", "Mg", "Mg", "Mg", "Ir", "Ir", "Ir", "Ir", "Ir", "Mg", "Mg", "Mg", "Mg", "Mg", "Ir", "Ir", "Ir", "Ir", "Ir", "Ir", "Ir", "Ir", "Ir", "Ir", "Ir", "Ir", "Ir", "Ir", "Ir", "Mg", "Mg", "Mg", "Mg", "Mg", "Ir", "Ir", "Ir", "Ir", "Ir", "Mg", "Mg", "Mg", "Mg", "Mg", "Ir", "Ir", "Ir", "Ir", "Ir", "Ir", "Ir", "Ir", "Ir", "Ir", "Ir", "Ir", "Ir", "Ir", "Ir", "Mg", "Mg", "Mg", "Mg", "Mg", "Ir", "Ir", "Ir", "Ir", "Ir", "Mg", "Mg", "Mg", "Mg", "Mg", "Ir", "Ir", "Ir", "Ir", "Ir", "Ir", "Ir", "Ir", "Ir", "Ir", "Ir", "Ir", "Ir", "Ir", "Ir", "Mg", "Mg", "Mg", "Mg", "Mg", "Ir", "Ir", "Ir", "Ir", "Ir", "Mg", "Mg", "Mg", "Mg", "Mg"], "cartesian_positions_angstrom": [[-7.365, -7.056, -17.612], [-7.344, -12.01, -17.024], [-7.35, -1.689, -17.632], [-5.144, -0.539, -17.402], [-3.03, -4.358, -17.492], [-5.117, -8.178, -17.39], [-3.087, -9.696, -16.754], [-0.91, -3.104, -17.684], [-5.266, -5.68, -17.473], [-9.574, -5.651, -17.582], [-9.661, -8.36, -17.457], [-0.951, -0.423, -17.47], [-5.273, -3.044, -17.45], [-9.578, -10.855, -17.23], [-5.164, -10.92, -17.464], [-3.011, -6.817, -16.112], [-7.49, -4.319, -16.21], [-3.018, -1.902, -16.156], [-7.302, -9.418, -16.027], [-11.696, -12.317, -15.865], [-8.822, -6.847, -15.382], [-8.871, -1.926, -15.444], [-8.769, -12.881, -14.986], [-4.477, -4.348, -15.234], [-6.209, -6.636, -15.153], [-4.557, -8.708, -14.825], [-6.267, -1.923, -15.05], [-1.632, -4.353, -14.999], [-10.255, -9.01, -14.579], [-5.977, -12.745, -14.662], [-4.183, -6.415, -13.302], [-4.138, -2.172, -13.37], [-4.349, -10.77, -13.167], [-6.784, -8.678, -13.172], [-8.619, -11.045, -13.114], [-8.652, -2.597, -13.011], [-8.656, -6.011, -12.965], [-6.326, -2.23, -11.648], [-6.322, -6.31, -11.535], [-10.852, -10.895, -11.587], [-6.442, -10.941, -11.454], [-2.162, -2.216, -11.512], [-10.834, -6.478, -11.481], [-6.501, -0.059, -10.064], [-6.502, -8.625, -10.029], [-10.835, -8.707, -10.045], [-2.157, -0.068, -9.938], [-6.423, -4.261, -9.911], [-2.238, -4.337, -9.916], [-8.687, -8.651, -8.471], [-4.315, -8.687, -8.484], [-8.627, -0.039, -8.448], [-4.371, -0.0, -8.466], [-8.674, -4.329, -8.463], [-4.327, -4.334, -8.32], [-8.67, -6.496, -6.917], [-8.666, -2.183, -6.896], [-4.334, -6.545, -6.891], [-4.337, -2.135, -6.875], [-8.671, -10.83, -6.929], [-4.333, -10.854, -6.929], [-6.504, -10.84, -5.366], [-6.504, -6.504, -5.366], [-10.84, -10.84, -5.366], [-2.168, -6.504, -5.366], [-2.168, -2.168, -5.366], [-6.504, -2.168, -5.366], [-6.504, -8.672, -3.833], [-6.504, -4.336, -3.833], [-10.84, -8.672, -3.833], [-2.168, -4.336, -3.833], [-2.168, 0.0, -3.833], [-6.504, 0.0, -3.833], [0.0, 0.0, -2.3], [-4.336, -8.672, -2.3], [-4.336, 0.0, -2.3], [-8.672, -8.672, -2.3], [-8.672, -4.336, -2.3], [-4.336, -4.336, -2.3], [-4.336, -10.84, -0.766], [-4.336, -6.504, -0.766], [-8.672, -10.84, -0.766], [-8.672, -6.504, -0.766], [-8.672, -2.168, -0.766], [-4.336, -2.168, -0.766], [-6.504, -2.168, 0.766], [-10.84, -10.84, 0.766], [-2.168, -2.168, 0.766], [-6.504, -10.84, 0.766], [-6.504, -6.504, 0.766], [-2.168, -6.504, 0.766], [-6.504, 0.0, 2.3], [-10.84, -8.672, 2.3], [-2.168, 0.0, 2.3], [-6.504, -8.672, 2.3], [-6.504, -4.336, 2.3], [-2.168, -4.336, 2.3], [-4.336, -4.336, 3.833], [-4.336, 0.0, 3.833], [-8.672, -4.336, 3.833], [0.0, 0.0, 3.833], [-4.336, -8.672, 3.833], [-8.672, -8.672, 3.833], [-4.336, -2.168, 5.366], [-8.672, -10.84, 5.366], [-8.672, -2.168, 5.366], [-4.336, -10.84, 5.366], [-4.336, -6.504, 5.366], [-8.672, -6.504, 5.366], [-2.159, -6.432, 6.918], [-2.169, -2.159, 6.856], [-6.527, -6.408, 6.965], [-6.5, -2.149, 6.91], [-10.85, -10.859, 6.896], [-6.49, -10.852, 6.882], [-2.08, -0.034, 8.411], [-6.501, -8.71, 8.44], [-10.891, -8.673, 8.418], [-2.097, -4.248, 8.484], [-6.499, 0.009, 8.485], [-6.689, -4.222, 8.565], [-8.681, -0.904, 9.936], [-4.324, -4.458, 9.996], [-8.579, -12.847, 9.968], [-8.736, -8.635, 9.987], [-4.362, -9.203, 10.022], [-8.769, -3.59, 10.22], [-8.949, -5.903, 10.445], [-2.651, -2.195, 11.751], [-11.251, -12.382, 11.766], [-6.763, -4.548, 11.824], [-6.917, -10.084, 11.797], [-2.736, -7.298, 11.858], [-8.481, -2.014, 12.156], [-8.536, -7.524, 12.14], [-4.108, -9.894, 12.267], [-4.1, -4.736, 12.333], [-8.386, -12.528, 12.287], [-5.563, -7.321, 12.875], [-5.502, -12.545, 12.879], [-9.871, -9.92, 12.866], [-5.498, -2.023, 12.925], [-9.871, -4.638, 12.909], [-7.707, -5.974, 14.219], [-7.665, -3.406, 14.306], [-1.225, -2.086, 14.366], [-12.019, -11.227, 14.39], [-3.362, -8.567, 14.406], [-3.355, -3.371, 14.448], [-7.702, -8.647, 14.316], [-3.356, -6.034, 14.481], [-3.346, -0.842, 14.426], [-7.669, -0.755, 14.367], [-7.674, -11.181, 14.429], [-9.905, -12.485, 14.396], [-5.591, -4.704, 14.532], [-5.58, -9.911, 14.425], [-9.916, -7.289, 14.379], [-5.529, -2.101, 15.967], [-5.496, -12.52, 15.938], [-9.852, -9.901, 15.921], [-5.535, -7.304, 15.929], [-9.836, -4.684, 15.929], [-4.047, -4.707, 16.594], [-8.391, -2.093, 16.49], [-8.381, -12.528, 16.526], [-4.046, -9.918, 16.524], [-8.375, -7.297, 16.436], [-2.611, -2.123, 17.135], [-11.276, -12.519, 17.115], [-6.93, -9.91, 17.103], [-2.616, -7.294, 17.121], [-6.941, -4.69, 17.111], [-6.899, -2.117, 18.659], [-6.876, -12.516, 18.613], [-11.206, -9.907, 18.619], [-6.872, -7.289, 18.551], [-2.551, -4.706, 18.757], [-4.787, -0.844, 18.629], [-4.77, -11.248, 18.635], [-9.103, -8.632, 18.54], [-4.772, -6.041, 18.706], [-9.125, -3.437, 18.625], [-4.778, -3.366, 18.713], [-0.446, -0.778, 18.625], [-9.107, -11.168, 18.619], [-4.778, -8.575, 18.636], [-9.115, -5.964, 18.545], [-2.579, -2.104, 20.188], [-11.27, -12.52, 20.142], [-6.93, -9.906, 20.126], [-2.587, -7.314, 20.144], [-6.931, -4.708, 20.164], [-4.051, -4.698, 20.849], [-8.39, -2.12, 20.778], [-8.37, -12.53, 20.718], [-4.032, -9.912, 20.739], [-8.375, -7.29, 20.664], [-5.477, -2.133, 21.374], [-5.473, -12.522, 21.333], [-9.827, -9.914, 21.29], [-5.475, -7.303, 21.33], [-9.817, -4.682, 21.371], [-3.263, -0.862, 22.804], [-11.967, -11.248, 22.858], [-7.665, -8.649, 22.777], [-3.312, -6.04, 22.958], [-7.619, -3.445, 22.878], [-3.286, -3.368, 22.942], [-7.639, -0.781, 22.863], [-7.653, -11.182, 22.838], [-3.298, -8.575, 22.86], [-7.605, -5.958, 22.763], [-1.153, -2.146, 23.094], [-9.872, -12.561, 22.79], [-5.544, -9.914, 22.831], [-9.874, -7.257, 22.744], [-5.505, -4.681, 23.101], [-5.469, -2.12, 24.466], [-5.482, -12.529, 24.352], [-9.824, -9.928, 24.294], [-5.503, -7.332, 24.342], [-9.796, -4.723, 24.456], [-3.963, -4.702, 25.153], [-8.248, -2.108, 25.101], [-8.409, -12.602, 24.908], [-4.046, -9.922, 24.956], [-8.409, -7.265, 24.866], [-2.572, -2.168, 25.598], [-11.246, -12.536, 25.474], [-6.906, -9.943, 25.422], [-2.588, -7.326, 25.465], [-6.875, -4.714, 25.625]]}}], "notes_on_the_results": {"notes": ["the search could add or remove atoms at the chemical potentials given, as if from a reservoir, and the interface energy includes what that gained; had the two crystals been their only source, with pure elements left over, the same cells would give 0.79 J/m², or less if those elements reacted in turn", "the calculated gap is 0.2 to 0.4 eV narrower than the measured one"]}, "run_times": ["structure search with the learned potential PET-MAD (233 atoms): 987 s on 16 vCPUs (Intel Xeon).", "r²SCAN relaxation in our DFT code (233 atoms): 1,103 s on 60 vCPUs (Intel Xeon).", "r²SCAN single point in our DFT code (233 atoms): 1,234 s on 60 vCPUs (AMD EPYC)."]}